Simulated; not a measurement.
{"formula": "Ca4Bi2O", "space_group": "I4/mmm", "property": "surface energy and band edges", "of": {"face": "(0 0 1)", "termination": "Ca, with Bi at 0.37 Å beneath it as cut"}, "method": {"name": "r²SCAN+rVV10 on a slab, with HSE06 for the band edges that are marked so", "program": "dft", "known_error": "In our tests on ten faces, ionisation energies were on average 0.4 eV off in HSE06 and 0.8 in r²SCAN, and up to 1.1 and 1.7 too low (MgO), and seven faces' affinities 0.3 and 0.4 eV off on average, and up to 0.9 and 1.2; the surface energy is untested."}, "notes": ["The band edges are the crystal's own, and leave out the face's states in the gap.", "The cut breaks 9.0 Ca–Bi (3.22 Å) bonds per nm², for the two new faces together.", "The slab is bare and stoichiometric. A learned potential (PET-OMat) chose its cut and starting positions, from which r²SCAN+rVV10 relaxed it, with its middle held. A reconstruction may have been missed.", "The remaining notes are on the crystal's structure and ground state.", "Without spin–orbit coupling, the gap in r²SCAN+rVV10 of a compound of Pb, Bi or Po can be far wider than the real one, as it is in PbTe and Bi₂Te₃.", "With spin–orbit coupling a gap in r²SCAN+rVV10 is usually too narrow, so it needn't be nearer the real one than the gap without."], "values": {"surface_energy_J_per_m2": 0.52, "ionisation_energy_eV": 3.92, "electron_affinity_eV": 2.77, "ionisation_energy_hse06_eV": 4.0, "electron_affinity_hse06_eV": 2.58, "gap_at_face_eV": 1.0, "filled_surface_states_above_valence_top_eV": 0.15, "tensile_surface_stress_averaged_over_directions_N_per_m": 0.6, "outer_atoms_move_out_from_slab_middle_A": {"Ca": -0.1}}, "structure": {"cell": {"a": 4.716, "c": 16.418}, "sites": [["Ca", "4c", 0, 0.5, 0], ["Ca", "4e", 0, 0, 0.1631], ["Bi", "4e", 0, 0, 0.3594], ["O", "2a", 0, 0, 0]], "relaxed_in": "r²SCAN+rVV10", "starting_structure": "a calculated one from the Materials Project", "slab": {"atoms": 21, "thickness_A": 24.6, "surface_cell": {"a": 4.72, "b": 4.72, "gamma": 90.0}}}, "ground_state": {"method": "r²SCAN+rVV10", "program": "dft", "energy_above_hull_meV_per_atom": 0, "magnetic_order": "none"}, "notes_on_the_results": {"notes": ["The values leave out spin–orbit coupling, which takes the crystal's gap from 1.15 to 0.63 eV, and can move both band edges."]}, "run_times": {"this_property": ["The learned potential PET-OMat, first guess at the structure, which DFT may not use (7 atoms): 9 s on 4 vCPUs (Intel Xeon).", "The learned potential PET-OMat, screening and relaxations of candidate slabs, 3 runs (at most 128 atoms): from 34 s (1 face) to 3.6 min (14 faces) on 16 vCPUs, summing to 5.5 min.", "r²SCAN+rVV10 relaxation in a fixed cell (14 atoms, 16 k-points, cell with vacuum, 7 steps): 2.4 min on 4 vCPUs (Intel Xeon).", "r²SCAN+rVV10 relaxation in a fixed cell, 5 runs (cell with vacuum): from 2.0 min (21 atoms, 16 k-points, 5 steps) to 2.5 h (112 atoms, 6 k-points, 16 steps) on 16 vCPUs, summing to 3.0 h.", "r²SCAN+rVV10 single point, 7 runs: from 13 s (7 atoms, 75 k-points) to 3.1 min (28 atoms, 9 k-points, cell with vacuum) on 4 vCPUs (Intel Xeon), summing to 7.1 min.", "r²SCAN+rVV10 single point, 5 runs: from 19 s (14 atoms, 96 k-points) to 24 min (112 atoms, 6 k-points, cell with vacuum) on 16 vCPUs, summing to 31 min.", "r²SCAN+rVV10 single point with band energies, 3 runs (cell with vacuum): from 29 s (21 atoms, 25 k-points, bands at 17 k-points) to 42 min (112 atoms, 6 k-points, bands at 10 k-points) on 16 vCPUs, summing to 46 min.", "r²SCAN+rVV10 single point with band energies, 2 runs (7 atoms, bands at 1 k-point): 10 s (75 k-points) and 12 s (147 k-points) on 4 vCPUs (Intel Xeon).", "HSE06 single point with band energies (7 atoms, 147 k-points, bands at 3 k-points): 57 s on 16 vCPUs (AMD EPYC).", "HSE06 single point, 2 runs (cell with vacuum): 1.9 min (14 atoms, 9 k-points) and 9.1 min (28 atoms, 4 k-points) on 16 vCPUs (Intel Xeon).", "HSE06 single point (70 atoms, 2 k-points, cell with vacuum): 58 min on 32 vCPUs (Intel Xeon).", "Together these used 105 vCPU-hours.", "These runs were for 3 cuts of its faces together."]}}